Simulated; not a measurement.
{"molecule": "Cr(CO)6", "what": "How hexacarbonylchromium ionises, takes up an electron and breaks into ions, in the gas", "formula": "C6CrO6", "ligands": {"CO": "carbonyl"}, "about": "Each species is calculated as one molecule in vacuum, in its lowest form found. Molecules are chosen to fill series, and some have never been made.", "series": ["The ions of M(CO)6, in the gas", "The ions of Cr(CO)5L (L neutral), in the gas", "The ions of Cr(CO)ₙ, in the gas", "Ions by the loss of CO from M(CO)6, in the gas", "Ions by the loss of CO from Cr(CO)5L (L neutral), in the gas", "Ions by the loss of L from Cr(CO)5L (L neutral), in the gas", "Ions by the loss of CO from Cr(CO)ₙ, in the gas"], "method": {"program": "PySCF 2.15.1, with density fitting. Our own code converges most of its orbitals, by direct minimisation, moves the atoms, and does some of its sums in a faster order.", "structures": "Relaxed in ωB97X-D3(BJ) and def2-TZVP (def2-SVP on C and H past 12 atoms), with core potentials beyond Kr, and with diffuse s and p functions for an anion. Differences of its forces gave the harmonic vibrations. Hirshfeld's charges and spins rest on spherical, spin-restricted Hartree–Fock atoms in their ground configurations, with fractional fillings.", "search": "A neutral's shapes, conformers and spins were searched with the learned potential OrbMol-v2, and then with DFT. Each ion was relaxed in its likely spins, first in def2-SVP, from the neutral's structure, from forms that the potential proposed and, with up to 8 atoms, from stretched and bent ones. It's the lowest form that any start reached, even if its bonds changed. Other isomers weren't searched for, and may lie lower. A second search for Cr(CO)6⁻ started with a neutral ligand pulled off.", "energies": "Differences of single points on those structures, with all electrons and scalar relativity (X2C), in x2c-TZVPPall with diffuse s, p and d functions (on H, x2c-TZVPall with a diffuse s). Each electronic state is the lowest found in ωB97X-D3(BJ), and the other methods start from it. Open shells are unrestricted, and so is a singlet where that was found to lower it. The main method is ωB97M-V, whose VV10 term is added after convergence, and B2GP-PLYP is a double hybrid. Each species has the spin that is lowest in ωB97M-V, unless all three other functionals put another lower. PBE0, and r²SCAN more so, tend to spread a hole or an extra electron too widely, which makes such ions too stable. An anion counts only if it holds its electron, in ωB97M-V and at its own structure, since the energy of one that doesn't depends on the basis.", "shared_terms": "Every method's value includes the same spin–orbit shift, from two-component X2C with Boettger's screening, in a split-valence basis, with 30% exact and 70% non-collinear Slater exchange, whose spin part is scaled where a transition metal's spin would otherwise change. In tests that scaling itself lowered a state by up to 0.14 eV (2% of an ionisation energy), and which states had it isn't recorded. The shift can also miss much of a degenerate level's lowering, which matters most in small radicals of heavy metals. Adiabatic values and thresholds are for 0 K, with the same unscaled zero-point energies. Vertical ones have none. An affinity is positive where the anion lies below the neutral.", "neutrals_whose_search_was_refined_in_PBE0-D3(BJ)_in_dft": ["Cr(CO)6", "Cr(CO)5", "CO"]}, "checks_against_measurements": ["On 24 measured vertical ionisation energies of transition metals' compounds (d⁰ and d¹⁰ halides and oxides, metallocenes and two carbonyls), ωB97M-V is off by a mean of 0.22 eV (2.3%), which passes the limit of 5% that was set beforehand, as do its trends. Its mean signed error is -0.7%, and its largest is 0.64 eV. Its differences between related molecules are 32% off, and 27 of the 30 that are clearly not zero have the right sign. The other methods' mean errors are PBE0-D3(BJ) 3.5% on 24, r²SCAN-D4 4.2% on 24, B2GP-PLYP-D3(BJ) 4.2% on 24, CCSD(T) 1.6% on 16.", "On 23 measured adiabatic ionisation energies of transition metals' compounds (small oxides, carbonyls, Cp compounds and three monofluorides), ωB97M-V is off by a mean of 0.22 eV (2.9%), which passes the limit of 5% that was set beforehand, as do its trends. Its mean signed error is -1.8%, and its largest is 0.68 eV. Its differences between related molecules are 16% off, and 37 of the 38 that are clearly not zero have the right sign. The other methods' mean errors are PBE0-D3(BJ) 2.4% on 23, r²SCAN-D4 2.7% on 23, B2GP-PLYP-D3(BJ) 7.1% on 23, CCSD(T) 1.7% on 14.", "On 36 measured adiabatic electron affinities of transition metals' compounds (mostly oxides and carbonyls, with only two halides), ωB97M-V is off by a mean of 0.20 eV (9.8%), which passes the limit of 12% that was set beforehand, as do its trends. Its mean signed error is -5.6%, and its largest is 0.82 eV. Its differences between related molecules are 32% off, and 71 of the 72 that are clearly not zero have the right sign. The other methods' mean errors are PBE0-D3(BJ) 9.5% on 36, r²SCAN-D4 10.7% on 36, B2GP-PLYP-D3(BJ) 18.5% on 36, CCSD(T) 4.9% on 30.", "On 14 measured vertical detachment energies (two thirds of them of metal halides' closed-shell anions), ωB97M-V is off by a mean of 0.13 eV (2.7%), but that is too few to judge. It gave no value for 1 more. Its mean signed error is -2.0%, and its largest is 0.22 eV. Its differences between related molecules are 17% off, and 5 of the 5 that are clearly not zero have the right sign. The other methods' mean errors are PBE0-D3(BJ) 11.1% on 14, r²SCAN-D4 15.0% on 14, B2GP-PLYP-D3(BJ) 5.4% on 14, CCSD(T) 1.2% on 14.", "On 16 measured thresholds of dissociative ionisation (of halomethanes, three hydrides and three carbonyls), ωB97M-V is off by a mean of 0.25 eV (2.1%), which passes the limit of 3% that was set beforehand, as do its trends. Its mean signed error is -2.1%, and its largest is 0.86 eV. Its differences between related molecules are 8% off, and 20 of the 21 that are clearly not zero have the right sign. The other methods' mean errors are PBE0-D3(BJ) 0.8% on 16, r²SCAN-D4 2.1% on 16, B2GP-PLYP-D3(BJ) 4.0% on 16, CCSD(T) 1.0% on 14.", "Vertical affinities and the other thresholds have no check of their own."], "check_of_the_search": "120 of these molecules, of up to 25 atoms, were drawn at random and calculated again from other starts, with twice the search. Of 63 main-group ones, 59 kept their ionisation energies and adiabatic affinity within 0.05 eV (about 0.5% of an ionisation energy), and in 1 a value changed by over 0.2 eV or only one search found the ion. Of 57 with a transition metal, 54 kept their ionisation energies and adiabatic affinity within 0.05 eV (about 0.5% of an ionisation energy), and in none a value changed by over 0.2 eV or only one search found the ion.", "check_in_a_second_code": "Psi4 1.11 repeated ωB97M-V's single points for 56 small molecules drawn at random, from its own first guess and with no search for the electronic state. Of 99 adiabatic ionisation energies and affinities, 88 agree within 0.02 eV (about 0.2% of an ionisation energy, or 1% of an affinity), and 9 differ by over 0.1 eV. In 8 of those Psi4's total energies are the higher, as they would be if it stopped in a higher state. The median difference is 0.3 meV. ", "doubts": ["Some of these results are doubtful; see the notes after them."], "ionisation": {"vertical_ionisation_energy": {"eV": {"ωB97M-V": 8.28, "PBE0-D3(BJ)": 8.59, "r²SCAN-D4": 8.81, "B2GP-PLYP-D3(BJ)": 9.35}, "agreement": "They agree on its sign, and span 1.07 eV (13% of ωB97M-V's).", "of_which_eV": {"spin–orbit": 0.0}}, "adiabatic_ionisation_energy": {"eV": {"ωB97M-V": 7.75, "PBE0-D3(BJ)": 8.28, "r²SCAN-D4": 8.61, "B2GP-PLYP-D3(BJ)": 9.23}, "agreement": "They agree on its sign, and span 1.48 eV (19% of ωB97M-V's).", "of_which_eV": {"zero-point": -0.07, "spin–orbit": 0.0}}, "the_ion's_relaxation_from_the_neutral's_structure_in_ωB97M-V_eV": -0.46, "the_orbital_that_is_emptied_in_ωB97M-V": {"percent_on": {"Cr 3d": 68, "O 2p": 19, "C 2p": 11}, "rms_radius_Å": 1.7, "without_that_electron_it_is_a": "doublet"}}, "attachment": {"adiabatic_electron_affinity": {"eV": {"ωB97M-V": 0.3, "PBE0-D3(BJ)": 0.58, "r²SCAN-D4": 0.81, "B2GP-PLYP-D3(BJ)": 0.13}, "agreement": "They agree on its sign, and span 0.68 eV (227% of ωB97M-V's).", "of_which_eV": {"zero-point": 0.09, "spin–orbit": 0.0}}, "anion's_vertical_detachment_energy": {"eV": {"ωB97M-V": 1.47, "PBE0-D3(BJ)": 1.84, "r²SCAN-D4": 1.96, "B2GP-PLYP-D3(BJ)": 1.37}, "agreement": "They agree on its sign, and span 0.59 eV (40% of ωB97M-V's).", "of_which_eV": {"spin–orbit": 0.0}}, "the_extra_electron's_orbital_in_the_relaxed_anion_in_ωB97M-V": {"percent_on": {"C 2p": 48, "O 2p": 25, "Cr 3d": 15, "C 2s": 6, "beyond the free atoms' filled and partly filled shells": 6}, "rms_radius_Å": 2.1, "without_that_electron_it_is_a": "singlet"}, "notes": ["At the neutral's structure, Cr(CO)6⁻ isn't bound in these calculations, so no vertical affinity is given."]}, "breaking": {"a_threshold_is": "The least energy that an electron has to bring, for two parts at rest in their lowest forms. An ion can appear later than that, since no barrier or rate of breaking is calculated, and attachment happens only at the molecule's resonances, which aren't calculated either. A negative threshold means that the step gives out energy. To break a bond into neutrals or an ion pair, an electron usually has to excite the molecule first, which can take several eV more than the energy given. Only the breaks that are listed were calculated, and another, such as one within a ligand or the loss of H2 or HX, may need less.", "breaks": [{"parts": [{"species": "Cr(CO)5", "name": "pentacarbonylchromium", "spins": {"Cr(CO)5": "singlet", "Cr(CO)5⁺": "doublet", "Cr(CO)5⁻": "doublet"}, "in_ωB97M-V_eV": {"adiabatic ionisation energy": 7.45, "adiabatic electron affinity": 1.89}}, {"species": "CO", "name": "carbon monoxide", "spins": {"CO": "singlet", "CO⁺": "doublet"}, "in_ωB97M-V_eV": {"adiabatic ionisation energy": 14.21}, "notes": ["No form of CO⁻ was found that holds its electron and lies less than 1 eV above CO, in ωB97X-D3(BJ) and without zero-point energy."]}], "thresholds": [{"bond dissociation energy at 0 K": "Cr(CO)6 → Cr(CO)5 + CO", "eV": {"ωB97M-V": 1.64, "PBE0-D3(BJ)": 1.88, "r²SCAN-D4": 1.93, "B2GP-PLYP-D3(BJ)": 2.05}, "agreement": "They agree on its sign, and span 0.41 eV (25% of ωB97M-V's).", "of_which_eV": {"zero-point": -0.11, "spin–orbit": 0.0}}, {"dissociative ionisation": "e⁻ + Cr(CO)6 → Cr(CO)5⁺ + CO + 2 e⁻", "eV": {"ωB97M-V": 9.09, "PBE0-D3(BJ)": 9.85, "r²SCAN-D4": 10.3, "B2GP-PLYP-D3(BJ)": 10.92}, "agreement": "They agree on its sign, and span 1.83 eV (20% of ωB97M-V's).", "of_which_eV": {"zero-point": -0.17, "spin–orbit": 0.0}, "dissociation_energy_of_Cr(CO)6⁺_into_these_in_ωB97M-V_eV": 1.34}, {"dissociative ionisation": "e⁻ + Cr(CO)6 → Cr(CO)5 + CO⁺ + 2 e⁻", "eV": {"ωB97M-V": 15.85, "PBE0-D3(BJ)": 15.85, "r²SCAN-D4": 15.77, "B2GP-PLYP-D3(BJ)": 16.08}, "agreement": "They agree on its sign, and span 0.31 eV (2% of ωB97M-V's).", "of_which_eV": {"zero-point": -0.11, "spin–orbit": 0.0}, "dissociation_energy_of_Cr(CO)6⁺_into_these_in_ωB97M-V_eV": 8.1}, {"dissociative attachment": "e⁻ + Cr(CO)6 → Cr(CO)5⁻ + CO", "eV": {"ωB97M-V": -0.25, "PBE0-D3(BJ)": -0.34, "r²SCAN-D4": -0.49, "B2GP-PLYP-D3(BJ)": 0.26}, "agreement": "They disagree on its sign, and span 0.75 eV (300% of ωB97M-V's).", "of_which_eV": {"zero-point": -0.13, "spin–orbit": 0.0}, "dissociation_energy_of_Cr(CO)6⁻_into_these_in_ωB97M-V_eV": 0.05}, {"ion pair": "e⁻ + Cr(CO)6 → Cr(CO)5⁻ + CO⁺ + e⁻", "eV": {"ωB97M-V": 13.97, "PBE0-D3(BJ)": 13.64, "r²SCAN-D4": 13.35, "B2GP-PLYP-D3(BJ)": 14.28}, "agreement": "They agree on its sign, and span 0.93 eV (7% of ωB97M-V's).", "of_which_eV": {"zero-point": -0.13, "spin–orbit": 0.0}}]}], "notes": ["In ωB97M-V the lowest dissociative ionisation here is e⁻ + Cr(CO)6 → Cr(CO)5⁺ + CO + 2 e⁻, at 9.09 eV. It's the lowest in the other methods too."]}, "structures": [{"species": "Cr(CO)6", "spin": "singlet", "in_ωB97X-D3(BJ)": {"parts": [{"part": "Cr", "count": 1, "Hirshfeld_charge_e": 0.2}, {"part": "CO", "count": 6, "distances_Å": {"Cr–C": 1.91}, "Hirshfeld_charge_e": -0.03}], "angles_degrees": {"C–Cr–C": [90, 180]}, "zero_point_energy_eV": 1.408, "atoms_Å": "Cr 0.000 0.000 0.000; C 1.684 0.565 -0.702; O 2.690 0.902 -1.121; C -0.838 0.430 -1.661; O -1.338 0.685 -2.654; C -1.684 -0.565 0.702; O -2.689 -0.904 1.120; C -0.331 1.773 0.627; O -0.526 2.833 1.002; C 0.331 -1.774 -0.627; O 0.527 -2.833 -1.002; C 0.839 -0.430 1.661; O 1.340 -0.686 2.653"}}, {"species": "Cr(CO)6⁺", "spin": "doublet", "⟨S²⟩_in_ωB97M-V": 0.76, "spins_relaxed": ["doublet", "quartet"], "starts_relaxed": {"by the learned potential": 28, "by DFT": 3}, "in_ωB97X-D3(BJ)": {"parts": [{"part": "Cr", "count": 1, "Hirshfeld_charge_e": 0.29, "Hirshfeld_spin": 0.85}, {"part": "CO", "count": 6, "distances_Å": {"Cr–C": 1.995}, "Hirshfeld_charge_e": 0.12, "Hirshfeld_spin": 0.03}], "angles_degrees": {"C–Cr–C": [87, 93, 180]}, "zero_point_energy_eV": 1.343, "atoms_Å": "Cr 0.000 0.000 0.000; C -0.926 -1.767 0.007; O -1.452 -2.763 -0.004; C -0.755 0.538 1.767; O -1.184 0.857 2.758; C 1.671 -0.736 0.802; O 2.623 -1.145 1.243; C 0.926 1.767 -0.007; O 1.453 2.762 0.003; C 0.755 -0.538 -1.766; O 1.184 -0.857 -2.758; C -1.671 0.737 -0.802; O -2.623 1.145 -1.243"}}, {"species": "Cr(CO)6⁻", "spin": "doublet", "⟨S²⟩_in_ωB97M-V": 0.76, "starts_relaxed": {"by the learned potential": 18, "by DFT": 4}, "in_ωB97X-D3(BJ)": {"parts": [{"part": "Cr", "count": 1, "Hirshfeld_charge_e": 0.15, "Hirshfeld_spin": 0.17}, {"part": "CO", "count": 4, "distances_Å": {"Cr–C": 1.883}, "Hirshfeld_charge_e": -0.16, "Hirshfeld_spin": 0.08}, {"part": "CO", "count": 1, "distances_Å": {"Cr–C": 1.831}, "Hirshfeld_charge_e": -0.23, "Hirshfeld_spin": 0.0}, {"part": "CO", "count": 1, "distances_Å": {"Cr–C": 2.26}, "Hirshfeld_charge_e": -0.29, "Hirshfeld_spin": 0.53}], "angles_degrees": {"C–Cr–C": [83, 89, 90, 93, 94, 172, 173, 176]}, "zero_point_energy_eV": 1.315, "atoms_Å": "Cr 0.000 0.000 0.000; C 1.728 0.293 -0.689; O 2.781 0.475 -1.126; C -0.808 0.163 -1.635; O -1.329 0.250 -2.670; C -1.612 -0.316 0.913; O -2.594 -0.514 1.486; C -0.148 1.841 0.380; O -0.243 2.972 0.590; C 0.258 -1.853 -0.171; O 0.421 -2.993 -0.250; C 0.907 -0.349 2.041; O 0.786 -1.234 2.802"}}], "notes_on_the_results": {"doubts": ["ωB97M-V's adiabatic ionisation energy is 0.44 eV (5%) below the measured value that our check had for this molecule. Either may be at fault.", "ωB97M-V's threshold for Cr(CO)5⁺ + CO is 0.61 eV (6%) below the measured value that our check had for this molecule. Either may be at fault.", "ωB97M-V lies 0.76 eV outside the other functionals' range for e⁻ + Cr(CO)6 → Cr(CO)5⁺ + CO + 2 e⁻ (and over 0.3 eV for the vertical ionisation energy and the adiabatic ionisation energy), so the main value is unsure. In smaller compounds of transition metals where it did so, CCSD(T) usually lay towards the others.", "The double hybrid lies 0.62 eV outside the other functionals' range for the adiabatic ionisation energy (and over 0.6 eV for 1 threshold). Either side may be wrong, as where one determinant describes a species badly.", "In the reference determinant of B2GP-PLYP-D3(BJ), Cr(CO)6⁻ is a mixture of spins (⟨S²⟩ is 0.94, against 0.75 for a pure doublet), which makes B2GP-PLYP-D3(BJ) less sure.", "The methods disagree on the spin of Cr(CO)5⁺: the quartet is lower in ωB97M-V, by up to 0.03 eV. The relaxed Cr(CO)5⁺ is taken as the doublet in every method.", "In the reference determinant of B2GP-PLYP-D3(BJ), Cr(CO)5⁻ is a mixture of spins (⟨S²⟩ is 1.06, against 0.75 for a pure doublet), which makes B2GP-PLYP-D3(BJ) less sure."]}, "run_times": ["ωB97X-D3(BJ) relaxations of a neutral species, with its vibrations, and its single points in four functionals and with spin–orbit coupling, and its ions at that structure, its Hartree–Fock orbitals and its dipole in small fields, in PySCF (13 atoms): 751 s on 16 vCPUs (AMD EPYC).", "search over the ions' shapes, conformers and spins, with the learned potential OrbMol-v2, 2 runs (11 to 13 atoms): 75 to 102 s each on 4 vCPUs (AMD EPYC).", "ωB97X-D3(BJ) relaxations of a cation, with its vibrations, and its single points in four functionals and with spin–orbit coupling, in PySCF (13 atoms): 1,738 s on 16 vCPUs (AMD EPYC).", "ωB97X-D3(BJ) relaxations of an anion, with its vibrations, and its single points in four functionals and with spin–orbit coupling, in PySCF (13 atoms): 3,661 s on 16 vCPUs (AMD EPYC).", "ωB97X-D3(BJ) relaxations of an anion, in PySCF (13 atoms): 653 s on 32 vCPUs (Intel Xeon).", "ωB97X-D3(BJ) relaxations of a neutral species, with its vibrations, and its single points in four functionals and with spin–orbit coupling, and its ions at that structure, its Hartree–Fock orbitals and its dipole in small fields, in PySCF (11 atoms): 2,384 s on 8 vCPUs (AMD EPYC).", "ωB97X-D3(BJ) relaxations of a cation, with its vibrations, and its single points in four functionals and with spin–orbit coupling, in PySCF (11 atoms): 3,759 s on 8 vCPUs (Intel Xeon).", "ωB97X-D3(BJ) relaxations of an anion, with its vibrations, and its single points in four functionals and with spin–orbit coupling, in PySCF (11 atoms): 4,161 s on 8 vCPUs (AMD EPYC).", "ωB97X-D3(BJ) relaxations of a neutral species, with its vibrations, and its single points in four functionals and with spin–orbit coupling, and its ions at that structure, its Hartree–Fock orbitals and its dipole in small fields, in PySCF (2 atoms): 21 s on 4 vCPUs (AMD EPYC).", "ωB97X-D3(BJ) relaxations of a cation, with its vibrations, and its single points in four functionals and with spin–orbit coupling, in PySCF (2 atoms): 26 s on 4 vCPUs (AMD EPYC).", "ωB97X-D3(BJ) relaxations of an anion, in PySCF (2 atoms): 14 s on 4 vCPUs (AMD EPYC)."]}